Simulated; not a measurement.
{"formula": "MgZrV2O6", "space_group": "P1", "property": "band gap", "method": {"name": "HSE06, without phonons or spin–orbit coupling", "program": "dft", "known_error": "In our tests on seven magnetic oxides of Ti or V, HSE06's gap was 0.9 to 2.2 eV wider than the measured one."}, "notes": ["Whether the gap is direct is judged in the zone of the magnetic cell, which is twice as large as the crystal's primitive cell and folds its bands.", "Excitations within a partly filled d shell can absorb light far below this gap.", "The remaining notes are on the crystal's structure and ground state.", "r²SCAN+U can choose the wrong magnetic order, or give one to a crystal that really has none.", "With a U, an order of the d orbitals can distort a crystal far more than it really does."], "caution": "The crystal's structure or ground state is in some doubt; see the notes after the results.", "structure": {"cell": {"a": 5.148, "b": 5.184, "c": 5.496, "alpha": 91.14, "beta": 117.32, "gamma": 119.16}, "sites": [["Mg", "1a", 0, 0, 0], ["Zr", "1a", 0.0073, 0.5021, 0.508], ["V", "1a", 0.5829, 0.7987, 0.3733], ["V", "1a", 0.589, 0.2978, 0.8845], ["O", "1a", 0.0791, 0.4084, 0.167], ["O", "1a", 0.1013, 0.1907, 0.6771], ["O", "1a", 0.489, 0.9142, 0.6733], ["O", "1a", 0.4897, 0.0819, 0.1821], ["O", "1a", 0.7597, 0.5901, 0.6656], ["O", "1a", 0.7609, 0.6828, 0.1729]], "relaxed_in": "r²SCAN+U (U = 1 eV on V)", "starting_structure": "a calculated one from the Alexandria database"}, "values": {"band_gap_eV": 2.88, "gap_type": "indirect", "least_direct_gap_eV": 2.94, "sizes_of_the_largest_moments_within_atomic_spheres_μB": {"V": 1.52}}, "ground_state": {"method": "r²SCAN+U", "program": "dft", "energy_above_hull_meV_per_atom": 75, "band_gap_eV": 1.4, "magnetic_order": "antiferromagnetic"}, "notes_on_the_results": {"notes": ["The remaining notes are on the crystal's structure and ground state.", "The crystal's relaxation began in space group R3 with 10 atoms in the primitive cell, and didn't keep that symmetry.", "Against the structure on which the magnetic orders were first compared, the lowest one's relaxation strains the crystal by up to 1.4% and shifts atoms by up to 0.05 Å."]}, "run_times": {"this_property": ["HSE06 single point with band energies (20 atoms, 32 k-points, bands at 3 k-points, spin-polarised): 98 s on 16 vCPUs (AMD EPYC)."]}}